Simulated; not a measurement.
{"formula": "Ag2AlBO4", "space_group": "I-4", "property": "relaxed structure and formation energy", "method": {"name": "r²SCAN", "program": "dft", "known_error": "On oxides and halides in our tests, it missed measured formation enthalpies by 0.07 eV per atom and volumes by 1% on average. Its competing phases and elements may have used one too. Put on one zero, their energies agreed within 0.13 meV per atom in nine of ten, but about one magnetic run in fifty ended in another state."}, "notes": ["A learned potential took the relaxation's first steps, and DFT finished it. No distortion of lower symmetry was looked for, except any that an order of spins or orbitals brings, so the crystal may be unstable against one.", "The hull is built from a list of measured and predicted phases of these elements, in the same method. Most of those were relaxed by a learned potential and then loosely by DFT, which in a few left the potential's cell as it was.", "In our tests the cohesive energies of 22 transition metals missed by 0.4 eV per atom on average, and a compound carries its elements' errors in proportion.", "A label such as Ag1 counts that element's sites, in the structure's order.", "The formation energy is relative to fcc Ag, fcc Al, α-rhombohedral B and O₂ molecules.", "Our list of phases has no other structure of this formula, so none was compared.", "r²SCAN puts Cu's and Ag's filled d levels too high, so such a compound's gap is typically 0.8 to 1.5 eV too narrow, and can close."], "values": {"formation_energy_eV_per_atom": -1.862, "energy_above_hull_meV_per_atom": 71, "cohesive_energy_eV_per_atom": 5.22, "band_gap_eV": 1.33, "gap_is_direct": false, "least_direct_gap_eV": 1.67, "density_g_per_cm3": 6.07, "volume_Å3_per_atom": 10.86, "magnetic_order": "none", "dimensions_of_bonding": 3, "is_polar": false, "nearest_neighbours_Å": {"B–O": 1.48, "Al–O": 1.76, "Ag–O": 2.38}, "neighbours": {"Ag1": "4 O at 2.38 Å and 4 Ag at 3.05 Å", "Ag2": "4 O at 2.45 Å, 4 Ag at 3.05 Å and 4 Al at 3.05 Å", "Al": "4 O at 1.76 Å [AlO₄ tetrahedron]", "B": "4 O at 1.48 Å", "O": "1 B at 1.48 Å, 1 Al at 1.76 Å (B–O–Al 140°) and 2 Ag at 2.38 and 2.45 Å"}, "lowest_mixture_of_other_formulas": [{"formula": "AgAlO2", "space_group": "P6_3/mmc", "share_of_atoms": 0.5, "formation_energy_eV_per_atom": -2.182, "structure_is_from": "the Materials Project"}, {"formula": "Ag3B5O9", "space_group": "P2_12_12_1", "share_of_atoms": 0.354, "formation_energy_eV_per_atom": -1.956, "structure_is_from": "the Materials Project"}, {"formula": "Ag3BO3", "space_group": "R-3c", "share_of_atoms": 0.146, "formation_energy_eV_per_atom": -1.028, "structure_is_from": "the Materials Project"}], "energy_above_that_mixture_meV_per_atom": 71}, "structure": {"cell": {"a": 4.837, "c": 7.427}, "sites": [["Ag", "2a", 0, 0, 0], ["Ag", "2c", 0, 0.5, 0.25], ["Al", "2b", 0, 0, 0.5], ["B", "2d", 0, 0.5, 0.75], ["O", "8g", 0.1141, 0.2762, 0.6354]], "relaxed_in": "r²SCAN", "before_relaxation": {"source": "a calculated one from the Alexandria database", "space_group": "I-4", "cell": {"a": 4.887, "c": 7.526}, "sites": [["Ag", "2a", 0, 0, 0], ["Ag", "2c", 0, 0.5, 0.25], ["Al", "2b", 0, 0, 0.5], ["B", "2d", 0, 0.5, 0.75], ["O", "8g", 0.1129, 0.2766, 0.6355]]}}, "notes_on_the_results": {"notes": ["Through its 4 O, each Ag shares corners with 4 Ag (Ag–O–Ag 78°), 4 Al and 4 B. Through its 4 O, Al shares corners with 8 Ag and 4 B. Through its 4 O, B shares corners with 8 Ag and 4 Al.", "No moments survive from a start with parallel spins.", "The band gap is indirect, from the zone-boundary point k = (0.5, 0, 0.5) to Γ. The least direct gap lies at Γ. Here k is in the reciprocal axes of the conventional cell."]}, "run_times": {"relaxation_and_ground_state": ["The learned potential PET-MAD, first guess at the structure, which DFT may not use (8 atoms): 14 s on 4 vCPUs (Intel Xeon).", "r²SCAN single point, 2 runs (8 atoms): 7 s (432 k-points) and 14 s (5×5×5 k-mesh, spin-polarised) on 4 vCPUs (Intel Xeon).", "r²SCAN relaxation (8 atoms, 5×5×5 k-mesh, 5 steps): 14 s on 4 vCPUs (Intel Xeon).", "r²SCAN single point with band energies, 3 runs (8 atoms, 5×5×5 k-mesh): from 6 s (bands at 88 k-points) to 11 s (bands at 15 k-points) on 4 vCPUs, summing to 23 s.", "Together these used 4.8 vCPU-minutes."]}}